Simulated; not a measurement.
{"formula": "KNaSO4", "space_group": "P-3m1", "property": "band gap", "method": {"name": "HSE06, without phonons or spin–orbit coupling, but for the values that name the coupling", "program": "dft"}, "notes": ["HSE06's band edges were sought on its k-mesh, at points where the ground state's bands lie at or near their edges, and where its own levels pointed to a narrower gap. So a place that symmetry doesn't fix is usually taken from those bands, and is only rough.", "Coordinates of k are in the reciprocal axes of the conventional cell.", "The remaining notes are on the crystal's structure and ground state.", "A real form can lie above another if it is made at high pressure or temperature. DFT can also misrank two forms, as r²SCAN puts rutile above anatase, and hcp Co above bcc."], "caution": "The crystal's structure or ground state is in some doubt; see the notes after the results.", "values": {"band_gap_eV": 7.19, "gap_type": "indirect", "valence_top_at": "near k = (0, 0.32, 0.13)", "conduction_bottom_at": "Γ", "least_direct_gap_eV": 7.29, "least_direct_gap_at": "Γ", "band_gap_with_spin_orbit_eV": 7.19}, "structure": {"cell": {"a": 5.584, "c": 7.15}, "sites": [["K", "2d", "1/3", "2/3", 0.1629], ["Na", "1a", 0, 0, 0], ["Na", "1b", 0, 0, 0.5], ["S", "2d", "1/3", "2/3", 0.7175], ["O", "2d", "1/3", "2/3", 0.5139], ["O", "6i", 0.1888, 0.8112, 0.7912]], "relaxed_in": "r²SCAN", "starting_structure": "a calculated one from the Materials Project"}, "ground_state": {"method": "r²SCAN", "program": "dft", "energy_above_hull_meV_per_atom": 34, "band_gap_eV": 6.12, "magnetic_order": "none"}, "notes_on_the_results": {"notes": ["Spin–orbit coupling doesn't change the gap in r²SCAN on this structure, and so is taken not to change HSE06's.", "The remaining notes are on the crystal's structure and ground state.", "Another structure of this formula, one from the Materials Project in space group P3m1, lies 20 meV per atom below the crystal."], "on_the_method": {"known_error": "In our tests on 19 crystals other than halides to which it gave over 6 eV, HSE06 missed the measured gap, mostly an edge of absorption, by 0.65 eV on average, and was usually too narrow."}}, "run_times": {"this_property": ["HSE06 single point with band energies (14 atoms, 36 k-points, bands at 4 k-points): 10 s on 16 vCPUs (AMD EPYC).", "r²SCAN+SOC single point with band energies (14 atoms, 4×4×4 k-mesh, with a search for the band edges over many further k-points): 9 s on 16 vCPUs (AMD EPYC).", "Together these used 5.1 vCPU-minutes.", "Of these, the runs added for a study of the band edges with spin–orbit coupling (methods run: r²SCAN+SOC) used 2.4 vCPU-minutes.", "A calculation may also rest on runs that weren't added for it."]}}